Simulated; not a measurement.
{"formula": "Ra2MgSb2", "space_group": "Ibam", "property": "relaxed structure and formation energy", "method": {"name": "r²SCAN+rVV10", "program": "dft", "known_error": "On compounds with a large volume per atom in our tests, it missed measured formation enthalpies by 0.06 eV per atom and volumes by 1.7% on average."}, "notes": ["A learned potential took the relaxation's first steps, and DFT finished it. No distortion of lower symmetry was looked for, except any that an order of spins or orbitals brings, so the crystal may be unstable against one.", "The values with spin–orbit coupling rest on a further run, with no atom moved. All the others leave it out.", "The hull is built from a list of measured and predicted phases of these elements, in the same method. Most of those were relaxed by a learned potential and then loosely by DFT, which in a few left the potential's cell as it was.", "The formation energy is relative to bcc Ra, hcp Mg and rhombohedral Sb.", "Our list of phases has no other structure of this formula, so none was compared.", "Nearly all the compounds of Ra from which the hull is built are copies of like elements' compounds, so a missing competing phase is likelier than usual.", "Radium has no stable isotope, so this crystal is radioactive.", "Without spin–orbit coupling, a narrow gap in r²SCAN+rVV10 of a compound of Sb, Te, Hg or Tl can be too wide as well as too narrow."], "structure": {"cell": {"a": 7.582, "b": 14.663, "c": 7.174}, "sites": [["Ra", "8j", 0.1871, 0.3584, 0], ["Mg", "4a", 0, 0, 0.25], ["Sb", "8j", 0.2083, 0.1106, 0]], "relaxed_in": "r²SCAN+rVV10", "before_relaxation": {"source": "a guess, made by putting other elements into another crystal's structure, with its cell estimated from like compounds, by learned potentials and a fit to DFT's volumes", "space_group": "Ibam", "cell": {"a": 7.875, "b": 14.655, "c": 7.327}, "sites": [["Ra", "8j", 0.1766, 0.3593, 0], ["Mg", "4a", 0, 0, 0.25], ["Sb", "8j", 0.2049, 0.1095, 0]]}}, "values": {"formation_energy_eV_per_atom": -1.07, "energy_above_hull_meV_per_atom": 0, "cohesive_energy_eV_per_atom": 3.22, "band_gap_eV": 1.01, "gap_is_direct": true, "least_direct_gap_eV": 1.01, "density_g_per_cm3": 6.0, "volume_Å3_per_atom": 39.88, "magnetic_order": "none", "formation_energy_with_spin_orbit_eV_per_atom": -1.073, "band_gap_with_spin_orbit_eV": 0.98, "least_direct_gap_with_spin_orbit_eV": 0.99, "dimensions_of_bonding": 3, "is_polar": false, "nearest_neighbours_Å": {"Mg–Sb": 2.89, "Ra–Mg": 3.63}, "neighbours": {"Ra": "2 Mg at 3.63 Å and 6 Sb at 3.64 to 3.98 Å", "Mg": "4 Sb at 2.89 Å, 2 Mg at 3.59 Å and 4 Ra at 3.63 Å", "Sb": "2 Mg at 2.89 Å (77° apart) and 6 Ra at 3.64 to 3.98 Å"}, "lowest_mixture_of_other_formulas": [{"formula": "Ra3Sb2", "space_group": "I-42d", "share_of_atoms": 0.5, "formation_energy_eV_per_atom": -1.151, "structure_is_by_analogy": true}, {"formula": "RaMg2Sb2", "space_group": "P-3m1", "share_of_atoms": 0.5, "formation_energy_eV_per_atom": -0.9, "structure_is_by_analogy": true}], "energy_above_that_mixture_meV_per_atom": -44}, "notes_on_the_results": {"notes": ["The relaxed crystal is itself among the listed phases, one built by analogy with a form of Ba₂ZnSb₂.", "No moments survive from a start with parallel spins.", "The band gap is direct, at the zone-boundary point k = (0, 1, 0). Here k is in the reciprocal axes of the conventional cell."]}, "run_times": {"relaxation_and_ground_state": ["The learned potential PET-MAD, first guess at the structure, which DFT may not use (10 atoms): 15 s on 4 vCPUs (Intel Xeon).", "r²SCAN+rVV10 single point, 2 runs (10 atoms): 33 s (16 k-points) and 72 s (32 k-points, spin-polarised) on 4 vCPUs (Intel Xeon).", "r²SCAN+rVV10 relaxation, 2 runs (10 atoms): 26 s (96 k-points, 2 steps) and 80 s (48 k-points, 10 steps) on 16 vCPUs.", "r²SCAN+rVV10 single point with band energies, 2 runs (10 atoms, 32 k-points): 39 s (bands at 11 k-points) and 58 s (bands at 30 k-points) on 4 vCPUs (Intel Xeon).", "r²SCAN+rVV10+SOC single point with band energies (10 atoms, 16 k-points, bands at 9 k-points): 59 s on 16 vCPUs (Intel Xeon).", "Together these used 58 vCPU-minutes."]}}